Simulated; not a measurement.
{"formula": "WSi2", "space_group": "I4/mmm", "property": "the elastic constants, and the bulk, shear and Young's moduli, in a hybrid", "method": {"name": "small strains in a hybrid, starting from the crystal as relaxed in r²SCAN0", "program": "dft", "run_in": "r²SCAN0", "as_run": ["The DFT code strained the relaxed crystal in r²SCAN0. Its stresses are corrected for a coarse k-mesh by runs of r²SCAN. r²SCAN has next to no gap there, so that correction is rough. With unscreened exchange a metal's shear constants may be further off."], "in_general": "The crystal is strained slightly along each independent direction, in the hybrid that relaxed it and its own magnetic order. Each cell's atoms are relaxed on a coarse k-mesh, and r²SCAN's change of stress on a fine one corrects for that, except in a magnetic or correlated insulator, or where a strain nearly closes r²SCAN's gap. The moduli are Hill's means at 0 K. The DFT code relaxes the crystal and each strained cell's atoms, and gives the stresses. Our own scripts combine them and fit the constants.", "caveats": ["Those differ slightly, which adds to the error of any difference between the runs, and can by itself fail a check."]}, "caution": "Some of these results are doubtful; see the notes after them.", "structure": {"cell": {"a": 3.193, "c": 7.764}, "sites": [["W", "2a", 0, 0, 0], ["Si", "4e", 0, 0, 0.3353]], "relaxed_in": "r²SCAN0", "starting_structure": "a measured one from the Crystallography Open Database"}, "values": {"bulk_modulus_in_GPa": 254, "shear_modulus_in_GPa": 230, "Young's_modulus_in_GPa": 530}, "notes_on_the_results": {"notes": ["The DFT code strained the relaxed crystal in r²SCAN0. Its stresses are corrected for a coarse k-mesh by runs of r²SCAN. r²SCAN has next to no gap there, so that correction is rough. With unscreened exchange a metal's shear constants may be further off.", "Elastic constants in GPa (atoms relaxed under strains of about 2%, x along a and y in the plane of a and b): C₁₁ = 498, C₁₂ = 126, C₁₃ = 103, C₃₃ = 636, C₄₄ = 243, C₆₆ = 236.", "A polycrystal, by Hill's mean: bulk modulus 254 GPa, shear modulus 230 GPa, Young's modulus 530 GPa, Poisson's ratio 0.15.", "With 864 k-points on the coarse mesh in place of 576, the bulk and shear moduli are 254 and 229 GPa, and single strains' stiffnesses move by up to 3%.", "Held at the hybrid's lattice and not its own, and with its atoms relaxed, r²SCAN gives a bulk modulus of 253 GPa and a shear modulus of 217 GPa."], "on_the_method": {"caveats": ["With 864 k-points on the coarse mesh in place of 576, the bulk and shear moduli are 254 and 229 GPa, and single strains' stiffnesses move by up to 3%."]}}, "run_times": {"this_calculation": ["r²SCAN relaxation in a fixed cell for the elastic constants, 5 runs (3 atoms, 23×23×23 k-mesh): from 18 s to 65 s (both of those: 3 steps) on 16 vCPUs, summing to 3.1 min.", "r²SCAN0 relaxation in a fixed cell for the elastic constants, 4 runs (3 atoms, 576 k-points, 4 steps): 63 s to 4.0 min each on 16 vCPUs, summing to 8.4 min.", "r²SCAN single point for the elastic constants, 8 runs (3 atoms): from 4 s to 9 s (both of those: 864 k-points) on 4 vCPUs, summing to 64 s.", "r²SCAN single point for the elastic constants, 4 runs (3 atoms, 23×23×23 k-mesh): 9 to 20 s each on 16 vCPUs (Intel Xeon), summing to 57 s.", "r²SCAN0 single point for the elastic constants, 4 runs (3 atoms, 864 k-points): 37 to 73 s each on 16 vCPUs, summing to 3.8 min.", "Together these used 4.4 vCPU-hours."]}}